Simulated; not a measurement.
{"formula": "Ag2Mo2O7", "space_group": "P-1", "property": "point defect", "of": {"defect": "F on O's site", "site": ["O", "2i", 0.1669, 0.0537, 0.6667]}, "method": {"name": "HSE06 supercell at one k-point, with the atoms held where r²SCAN left them after a search in PBEsol, and corrected for its size", "program": "VASP 6.6.1, with our DFT code for the band gap and the permittivities, and pydefect 0.10.1 for the correction"}, "notes": ["Only the nearest neighbours are listed, so longer bonds may be left out.", "In such a compound of Mo, HSE06's gap may be too wide as well as too narrow, and the levels' depths err with it.", "The remaining notes are on the crystal's structure and ground state.", "r²SCAN puts Cu's and Ag's filled d levels too high, so such a compound's gap is typically 0.8 to 1.5 eV too narrow, and can close."], "caution": "Some of these results are doubtful; see the notes after them.", "structure": {"cell": {"a": 6.07, "b": 7.523, "c": 7.672, "alpha": 111.51, "beta": 92.5, "gamma": 113.14}, "sites": [["Ag", "2i", 0.2061, 0.2135, 0.2255], ["Ag", "2i", 0.2266, 0.7286, 0.5428], ["Mo", "2i", 0.2408, 0.7295, 0.0433], ["Mo", "2i", 0.3293, 0.3247, 0.7472], ["O", "2i", 0.075, 0.3789, 0.8928], ["O", "2i", 0.1388, 0.7502, 0.8383], ["O", "2i", 0.1669, 0.0537, 0.6667], ["O", "2i", 0.2501, 0.3902, 0.5647], ["O", "2i", 0.3571, 0.6409, 0.2682], ["O", "2i", 0.374, 0.9904, 0.2174], ["O", "2i", 0.4955, 0.3347, 0.0329]], "relaxed_in": "r²SCAN", "starting_structure": "a measured one from the Crystallography Open Database"}, "values": {"host_band_gap_eV": 3.08, "stable_charges": [1, 0], "further_charges_may_be_stable": true, "transition_levels": [{"charges": "+1/0", "above_valence_band_eV": 2.14, "below_conduction_band_eV": 0.94}]}, "ground_state": {"method": "r²SCAN", "program": "our DFT code", "energy_above_hull_meV_per_atom": 0, "magnetic_order": "none"}, "notes_on_the_results": {"notes": ["Charges from +1 to −1 were calculated, in a supercell of 88 atoms whose images lie 10.0 Å apart. There, at one mean-value k-point, away from Γ, VASP relaxed twelve defect structures with PBEsol, and then, with r²SCAN, the best at each charge that the defect held. A relaxation stops, often at its first step in the second functional, once it is predicted to gain under 4 meV more in the first or 8 meV in the second, and that gain is counted. One that runs out of steps may have up to 50 meV left. The size correction (after Kumagai and Oba) uses a static permittivity of 10 to 24 by axis. Of three sites it is on the one that is lowest at a charge of +1, by 0.27 and 0.39 eV in PBEsol. Its other charges were started only there, and on another site its levels may differ. Of the seven sites that O has, only three were calculated.", "VASP then ran HSE06 on four of the defect's structures and on the perfect cell, with the atoms held. Those are the states that were stable in r²SCAN or might become so, and the hybrid hasn't tested any other charge. The valence-band top is the perfect cell's highest level, moved by r²SCAN's step from its k-point to the true top, and the gap of 3.1 eV is HSE06's by our DFT code.", "As the Fermi level rises through the gap, the defect's charge goes from +1 to 0. (+1/0) lies 2.14 eV above the valence-band top and 0.94 eV below the conduction-band bottom. No negative state was found to be stable in the gap (but no starting structure put a second electron into the first one's distortion).", "Counting from the valence-band top, the study from r²SCAN's energies, in the same gap, has (+1/0) at 2.10 eV. That study's energy at a charge of 0 isn't plain r²SCAN's, whose self-interaction tends to spread a carrier. The trapped electron's energy is taken from its orbital, as calculated in the same structure without that carrier.", "At a charge of +1, it has 1 Mo at 1.90 Å, where O had 1 Mo at 1.72 Å. At a charge of 0, with one unpaired electron and 78% of the atoms' spin on one Mo, it has 1 Mo at 1.93 Å, where O had 1 Mo at 1.72 Å.", "At a charge of −1, HSE06 leaves a force of 0.8 eV/Å, net of any in the perfect cell, on an atom of a localised state that misses being stable by 0.02 eV, so that state might gain up to some tenths of an eV by relaxing. With self-interaction taken out, the study in r²SCAN traps an electron 0.99 eV from the conduction-band bottom, at a charge of 0. Methods can differ by half an eV or more on such a carrier, even on one structure.", "At a charge of −1 the extra electrons spread widely from each of the search's usual starting structures that settled in PBEsol, whose conduction band lies too low. So three distorted starting structures were relaxed again at a k-point where that band lies 0.22 eV higher. The lowest structure that kept those electrons localised was relaxed in r²SCAN at the usual k-point, and kept them there too.", "Another form of this crystal is 2 meV per atom lower, so this one may be unstable to a distortion that this supercell can't hold."], "on_the_method": {"known_error": "Twenty donors' levels were 0.13 eV from measured ones on average, but the eight deeper than 0.1 eV were 0.3 off and the worst 1.2."}}, "run_times": {"this_property": ["Our DFT code, r²SCAN single point (22 atoms, 36 k-points): 15 s on 4 vCPUs (AMD EPYC).", "Our DFT code, HSE06 single point with band energies (22 atoms, 36 k-points, bands at 2 k-points): 2.8 min on 16 vCPUs (AMD EPYC).", "Our DFT code, r²SCAN single point with band energies (22 atoms, 64 k-points, bands at 4 k-points): 10 s on 16 vCPUs (AMD EPYC).", "Our DFT code, r²SCAN DFPT Γ-point phonons, permittivity and Born charges with their ground state (22 atoms, 64 k-points, further k-points of its own for the field's response): 92 s on 16 vCPUs (AMD EPYC).", "pydefect, finite-size charge corrections, 17 runs: 2 to 6 s each on 4 vCPUs, summing to 47 s.", "Its runs, timed or not, include those on the perfect crystal, and the semilocal search for the defect's structures."]}}